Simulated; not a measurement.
{"formula": "AgUBr6", "space_group": "C2", "property": "altermagnetism and spin splitting", "method": {"name": "r²SCAN+rVV10", "program": "dft", "known_error": "Its classing of a given order agreed with a second analysis for all 137 antiferromagnets in our tests, so it is as sure as the calculated order and structure."}, "notes": ["These values belong to the calculated collinear order, which may well not be the real one, and another order would have others.", "The values leave out spin–orbit coupling.", "The remaining notes are on the crystal's structure and ground state.", "A partly filled 5f shell has several states in r²SCAN, and a calculation can end in one that is up to 0.1 eV per atom above the lowest, with another gap and another ranking of the magnetic orders.", "The moments on uranium are the spins alone, without the orbital moment, which opposes the spin and is usually as large or larger. The real moments on uranium, and their order, may be quite different, or they may vanish.", "r²SCAN puts the filled 5f levels of uranium too high and the empty ones too low, so the real gap may be much wider than r²SCAN's, as it was by 1.5 to 2 eV in our tests of three dioxides.", "With spin–orbit coupling a gap in r²SCAN+rVV10 is usually too narrow, so it needn't be nearer the real one than the gap without.", "r²SCAN+rVV10 can choose the wrong magnetic order, or give one to a crystal that really has none."], "caution": "The crystal's structure or ground state is in some doubt; see the notes after the results.", "values": {"is_altermagnet": false, "largest_spin_moment_within_a_sphere_μB": 1.22}, "structure": {"cell": {"a": 6.801, "b": 11.667, "c": 6.686, "beta": 108.61}, "sites": [["Ag", "2a", 0, 0, 0], ["U", "2b", 0, 0.1505, 0.5], ["Br", "4c", 0.234, 0.3106, 0.753], ["Br", "4c", 0.2426, 0.9849, 0.7433], ["Br", "4c", 0.2377, 0.6562, 0.7292]], "relaxed_in": "r²SCAN+rVV10", "starting_structure": "a calculated one, made by putting other elements into a structure from the Materials Project or the Crystallography Open Database and relaxing it with the learned potential PET-OMat"}, "ground_state": {"method": "r²SCAN+rVV10", "program": "dft", "energy_above_hull_meV_per_atom": 0, "magnetic_order": "antiferromagnetic", "kind_of_order_is_decided_in_this_method": false}, "notes_on_the_results": {"notes": ["In the calculated order, spins are opposed in all of the U–U pairs at 6.69 Å and in all at 6.75 Å. The real crystal's pattern can be another.", "It isn't an altermagnet, since a translation takes one spin's atoms to the other's, which makes the two spins' bands the same at every k-point. None of the orders that were searched is one.", "The remaining notes are on the crystal's structure and ground state.", "The crystal's relaxation moved far from the starting structure.", "The crystal's strongest bonds, judged by their lengths, formed chains before its relaxation, and now form a three-dimensional network.", "The magnetic order is undecided, since the lowest states are too close to rank with confidence.", "The gap depends on the order: in r²SCAN+rVV10 and on the same k-points, another state, with a net moment of 1.0 μB per formula unit, has a gap that is 0.07 eV narrower."]}}